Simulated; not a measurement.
{"formula": "VMo2S4", "space_group": "C2/m", "property": "dielectric response", "method": {"name": "r²SCAN+U (U = 2.7 eV on Mo and 1 eV on V) finite displacements for the vibrations and the Born charges, by forces and Berry phases, and HSE06 perturbation theory for the electronic permittivity, at 0 K, in its magnetic order", "program": "dft", "known_error": "In our tests of this method on magnetic insulators in which HSE06 gave a value, most of them with a U, the electronic permittivity was typically 5% from the measured one (12 crystals, whose mean errors reached 10%), and the static one typically 7% (15, many measured at room temperature, whose mean errors reached 21%), but no tested crystal had a moment on a 4d or 5d metal."}, "notes": ["Perturbation theory here doesn't take r²SCAN with spin, so the electronic permittivity is HSE06's, on the same structure.", "The indices and the reflectance, at normal incidence, hold well below the gap and above the vibrations, and the polarisability is by Clausius and Mossotti's relation. A single permittivity is a mean over directions, and the single index and the reflectance follow from the mean electronic permittivity. The principal indices are listed lowest first, and the birefringence is their spread.", "Tensors have x along a and y in the plane of a and b.", "The listed frequencies are harmonic, at Γ and transverse, with each degenerate set given once. Stability away from Γ wasn't calculated.", "The static permittivity is for a cell that keeps its shape, so it leaves out any part from a piezoelectric strain.", "The remaining notes are on the crystal's structure and ground state.", "r²SCAN can choose the wrong magnetic order, or give one to a crystal that really has none."], "caution": "Some of these results are doubtful; see the notes after them.", "structure": {"cell": {"a": 13.027, "b": 3.256, "c": 5.961, "beta": 113.74}, "sites": [["V", "2a", 0, 0, 0], ["Mo", "4i", 0.2571, 0, 0.3153], ["S", "4i", 0.1087, 0, 0.4484], ["S", "4i", 0.3616, 0, 0.0229]], "relaxed_in": "r²SCAN", "starting_structure": "a measured one from the Crystallography Open Database"}, "values": {"static_permittivity": 13.1, "electronic_permittivity": 11.1, "ionic_permittivity": 2.09, "refractive_index": 3.32, "principal_refractive_indices": [3.037, 3.391, 3.526], "birefringence": 0.489, "reflectance_below_the_gap": 0.289, "electronic_polarisability_Å3_per_formula_unit": 23.4, "static_permittivity_tensor": [[13.5, -0.4, -0.2], [-0.4, 11.6, 0.8], [-0.2, 0.8, 14.3]], "electronic_permittivity_tensor": [[11.5, -0.3, -0.2], [-0.3, 9.46, 0.78], [-0.2, 0.78, 12.2]], "born_charges_e": [{"site": "V", "mean": 1.36, "tensor": [[0.61, -0.06, 0.1], [-0.15, 2.22, -0.36], [0.07, -0.15, 1.26]]}, {"site": "Mo1", "mean": 2.35, "tensor": [[2.63, -0.08, 0.14], [0.11, 1.85, 0.28], [0.1, 0.11, 2.58]]}, {"site": "Mo2", "mean": 2.24, "tensor": [[2.62, -0.05, -0.08], [0.01, 1.67, 0.24], [-0.06, 0.11, 2.45]]}, {"site": "S1", "mean": -1.7, "tensor": [[-1.4, -0.08, 0], [-0.31, -1.71, -0.07], [0.08, -0.09, -1.99]]}, {"site": "S2", "mean": -1.68, "tensor": [[-1.53, -0.13, 0.07], [-0.34, -1.65, -0.07], [0.14, -0.03, -1.86]]}, {"site": "S3", "mean": -1.21, "tensor": [[-1.42, 0.3, -0.16], [0.41, -1.13, -0.01], [-0.19, 0.07, -1.07]]}, {"site": "S4", "mean": -1.38, "tensor": [[-1.52, 0.1, -0.08], [0.28, -1.24, -0.01], [-0.14, -0.02, -1.37]]}], "infrared_active_frequencies_cm-1": [98, 145, 153, 166, 181, 207, 253, 258, 280, 286, 303, 311, 324, 324, 329, 336, 345, 375], "permittivity_that_each_adds": [0.02, 0.0, 0.0, 0.08, 0.08, 0.18, 0.33, 0.14, 0.13, 0.14, 0.01, 0.18, 0.36, 0.02, 0.03, 0.2, 0.03, 0.16], "other_optical_frequencies_cm-1": [74, 106, 114, 132, 140, 152, 175, 182, 206, 260, 270, 274, 292, 298, 305, 309, 321, 324, 333, 348, 363], "highest_polar_longitudinal_frequency_cm-1": 386}, "ground_state": {"method": "r²SCAN", "program": "dft", "energy_above_hull_meV_per_atom": 21, "magnetic_order": "antiferromagnetic"}, "notes_on_the_results": {"notes": ["In r²SCAN the gap is under 0.3 eV, so the crystal was relaxed again in r²SCAN+U, with a U of 2.7 eV on Mo and 1 eV on V. These results are for that crystal, and the structure that is given is the one from which it began. The new cell is 10.1% larger, with the space group P-1, and its gap on the k-mesh is 1.49 eV. Any axes, sites and symmetries in these results are that group's.", "Of the 2.09 that the ions add to the mean permittivity, 0.36 comes from the vibration at 324 cm⁻¹ (kinetic energy 70% S and 23% Mo), 0.33 from that at 253 cm⁻¹ (81% S) and 0.20 from that at 336 cm⁻¹ (81% S and 10% V). The lowest vibration that adds 0.1 or more is at 207 cm⁻¹ (66% V, 22% Mo and 11% S), and adds 0.18. The polar vibrations' mean frequency, weighted by what each adds and taken over inverse squares, is 266 cm⁻¹. That leaves out those under 166 cm⁻¹, which together add only 0.02.", "The lowest optical vibration's kinetic energy is 78% Mo and 19% S, and the highest one's 77% S and 18% Mo.", "In r²SCAN+U the crystal relaxed again into space group P-1, with a volume 10% larger than the given structure's. So the given structure's own values may differ.", "Where the gap without exact exchange is narrow or closed, as it is here, HSE06's electronic permittivity can be far off.", "For comparison, the crystal was relaxed again and calculated wholly in PBEsol, with a U of 4.38 eV on Mo and 2.4 eV on V. Against the new cell's, its volume there is 0.3% larger. That gives a mean electronic permittivity of 9.74 and a static one of 11.7, with the lowest vibration at 131 cm⁻¹. That relaxation, and any run in PBEsol with phonons or Berry phases, count in this record's times, but not in its values.", "The remaining notes are on the crystal's structure and ground state.", "In its magnetic order, a distortion strains the crystal by up to 0.2%, which is averaged out in the structure that is given.", "Calculated moments can open a gap as narrow as this crystal's in one that is really a metal, as r²SCAN's do in TaSe₂, though a real gap may also be wider."]}, "run_times": {"this_property": ["r²SCAN+U single point, 3 runs (14 atoms, 48 k-points, spin-polarised): 5 to 18 s each on 16 vCPUs (AMD EPYC), summing to 39 s.", "r²SCAN+U single point, 2 runs (14 atoms, 3×3×3 k-mesh, spin-polarised, light settings): 18 to 23 s each on 4 vCPUs (AMD EPYC).", "r²SCAN+U search for the lowest filling of the orbitals, 3 runs (14 atoms, 12 k-points, spin-polarised, light settings): 24 s to 2.1 min each on 4 vCPUs (AMD EPYC), summing to 3.3 min.", "r²SCAN+U relaxation, 4 runs (14 atoms, spin-polarised): from 47 s (48 k-points, 9 steps) to 1.8 min (80 k-points, 14 steps) on 16 vCPUs (AMD EPYC), summing to 4.4 min.", "r²SCAN+U single point with band energies, 3 runs (14 atoms, 180 k-points, spin-polarised): from 34 s (bands at 51 k-points) to 66 s (bands at 144 k-points) on 16 vCPUs (AMD EPYC), summing to 2.2 min.", "r²SCAN+U finite-difference Γ-point phonons with their ground state (14 atoms, 64 k-points, spin-polarised): 40 min on 16 vCPUs (AMD EPYC).", "r²SCAN+U single point with Berry-phase polarisation, 43 runs (14 atoms, 5×5×5 k-mesh, spin-polarised): 92 s to 3.4 min each on 16 vCPUs, summing to 93 min.", "HSE06 single point (14 atoms, 18 k-points, spin-polarised): 3.6 min on 16 vCPUs (AMD EPYC).", "HSE06 DFPT permittivity and Born charges with their ground state (14 atoms, 18 k-points, 144-point k-mesh for the field's response in a reduced basis, 2×2×2 k-mesh for the exact exchange in that response, spin-polarised): 96 min on 32 vCPUs (AMD EPYC).", "PBEsol+U single point (14 atoms, 48 k-points, spin-polarised): 31 s on 4 vCPUs (AMD EPYC).", "PBEsol+U relaxation, 2 runs (14 atoms, spin-polarised): 21 s (180 k-points, 2 steps) and 25 s (48 k-points, 9 steps) on 16 vCPUs (AMD EPYC).", "PBEsol+U single point with band energies, 2 runs (14 atoms, 180 k-points, spin-polarised): 18 s (bands at 38 k-points) and 22 s (bands at 143 k-points) on 16 vCPUs (AMD EPYC).", "PBEsol+U DFPT Γ-point phonons, permittivity and Born charges with their ground state (14 atoms, 64 k-points, spin-polarised): 23 min on 16 vCPUs (AMD EPYC).", "Together these used 96 vCPU-hours."]}}